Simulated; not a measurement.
{"formula": "Bi2S6O21", "space_group": "P-1", "property": "point defect", "of": {"defect": "Cl on O's site", "site": ["O", "2i", 0.2477, 0.7121, 0.0296]}, "method": {"name": "r²SCAN+rVV10 supercell at one k-point, searched from several starting structures in PBEsol, corrected for its size, and set against HSE06's band edges", "program": "VASP 6.6.1, with our DFT code for the band edges and the permittivity, and pydefect 0.10.1 for the correction"}, "notes": ["Only the nearest neighbours are listed, so longer bonds may be left out.", "The remaining notes are on the crystal's structure and ground state.", "A crystal with this formula and space group has been made, but this one began from another, predicted structure, and needn't have the same arrangement of atoms.", "Without spin–orbit coupling, a wide gap in r²SCAN+rVV10 of an oxide of Bi is typically within about 10% of the measured edge of absorption.", "With spin–orbit coupling a gap in r²SCAN+rVV10 is usually too narrow, so it needn't be nearer the real one than the gap without."], "caution": "Some of these results are doubtful; see the notes after them.", "values": {"stable_charges": null, "transition_levels": null, "formation_energy_with_fermi_level_at_valence_band_top_eV": null, "formation_energy_with_fermi_level_in_mid_gap_eV": null}, "structure": {"cell": {"a": 6.54, "b": 10.185, "c": 11.474, "alpha": 91.13, "beta": 97.35, "gamma": 94.39}, "sites": [["Bi", "2i", 0.0906, 0.0944, 0.2668], ["Bi", "2i", 0.3416, 0.4136, 0.7239], ["S", "2i", 0.0838, 0.8098, 0.4493], ["S", "2i", 0.1296, 0.446, 0.2349], ["S", "2i", 0.1658, 0.1698, 0.9296], ["S", "2i", 0.2218, 0.6736, 0.9089], ["S", "2i", 0.4247, 0.0672, 0.7746], ["S", "2i", 0.4673, 0.702, 0.5419], ["O", "2i", 0.0169, 0.5118, 0.6894], ["O", "2i", -0.0118, 0.0975, 0.8615], ["O", "2i", 0.0052, 0.4216, 0.1068], ["O", "2i", 0.029, 0.7978, 0.5672], ["O", "2i", 0.0706, 0.2474, 0.6423], ["O", "2i", 0.166, 0.9414, 0.4234], ["O", "2i", 0.1878, 0.7776, 0.8245], ["O", "2i", 0.1698, 0.165, 0.0545], ["O", "2i", 0.2127, 0.3225, 0.2698], ["O", "2i", 0.2107, 0.302, 0.8885], ["O", "2i", 0.2477, 0.7121, 0.0296], ["O", "2i", 0.2681, 0.7153, 0.4406], ["O", "2i", 0.2396, 0.0076, 0.7032], ["O", "2i", 0.2905, 0.5474, 0.2191], ["O", "2i", 0.3686, 0.5831, 0.8756], ["O", "2i", 0.381, 0.6272, 0.6325], ["O", "2i", 0.4115, 0.0191, 0.2044], ["O", "2i", 0.364, 0.0869, 0.9072], ["O", "2i", 0.4058, 0.3741, 0.5253], ["O", "2i", 0.4472, 0.1668, 0.4233], ["O", "2i", 0.5107, 0.803, 0.2637]], "relaxed_in": "r²SCAN+rVV10", "starting_structure": "a calculated one from the Alexandria database"}, "ground_state": {"method": "r²SCAN+rVV10", "program": "our DFT code", "energy_above_hull_meV_per_atom": 0, "magnetic_order": "none"}, "notes_on_the_results": {"notes": ["Charges from +1 to −1 were calculated, in a supercell of 116 atoms whose images lie 11.7 Å apart. There, at one mean-value k-point, away from Γ, VASP relaxed 13 defect structures with PBEsol, and then, with r²SCAN+rVV10, the best at each charge that the defect held. A relaxation stops, often at its first step in the second functional, once it is predicted to gain under 4 meV more in the first or 8 meV in the second, and that gain is counted. One that runs out of steps may have up to 50 meV left. The size correction (after Kumagai and Oba) uses a static permittivity of 10.0 to 16.1 by axis. Of three sites it is on the one that is lowest at a charge of +1, by 0.67 and 0.95 eV in PBEsol. Its other charges were started only there, and on another site its levels may differ. Of the 21 sites that O has, only three were calculated.", "The band edges are HSE06's, by our DFT code, 6.0 eV apart. Aligned by the mean electrostatic potential, HSE06's valence-band top lies 0.75 eV below r²SCAN+rVV10's, and its conduction-band bottom 0.34 eV above r²SCAN+rVV10's, whose gap is 4.92 eV with the supercell's settings. These values leave out spin–orbit coupling, which narrows the ground state's gap by 1.12 eV. Unless it is said below, a deep level stays put while those edges move, so its depth changes by that edge's shift.", "The defect's levels aren't settled, since at a charge of 0 a run didn't finish or didn't settle.", "The study goes on without counting those runs of the defect, so none of the numbers below is settled. As the Fermi level rises through the gap, the defect's charge goes from +1 to −1. (+1/−1) lies 2.81 eV above the valence-band top and 3.21 eV below the conduction-band bottom. It takes more than one electron at once (negative U), and there the charge 0 lies 0.24 eV higher with its hole self-trapped (and its self-interaction taken out). A missing state could only deepen the donor level.", "At a charge of +1, it has 1 S at 1.94 Å, where O had 1 S at 1.42 Å, and lies 0.3 Å off the site. At a charge of −1, it has 1 S at 2.10 Å, where O had 1 S at 1.42 Å, and lies 0.3 Å off the site, and one S atom has moved 1.2 Å off its site.", "Formation energy, not settled: 1.46 eV with the Fermi level in mid-gap (−1.15 eV at the valence-band top and −1.55 eV at the conduction-band bottom), under the conditions of growth that favour the defect most, with chemical potentials, counted from the elements at 0 K, of −1.20 eV for Cl and −1.68 eV for O, in equilibrium with Cl₂ gas at 1000 K and 1 bar, elemental S and solid Bi₂(SO₄)₃ from the Materials Project. Where the energy is below zero, the defect would form until it had moved the Fermi level.", "At a charge of 0 the defect can capture an electron from the conduction-band bottom, which frees 3.45 eV. Its luminescence isn't settled, since its levels aren't, so these numbers are only for information. The atoms then move, by 5.0 amu^½ Å in mass-weighted distance, and give 1.49 eV to phonons, so the emission peaks at 1.96 eV. Of that relaxation, 0.44 eV is the correction for the cell's size, mostly for the ions' polarisation beyond it. The motion and its forces are only those within the cell. By the forces that set off that motion, the phonons' mean energy is 75 meV, and so the Huang–Rhys factor is 20. That makes the band 0.79 eV wide at half its height in the cold, and 0.83 eV at 300 K. The two states' parabolas cross 0.65 eV up, which is the classical barrier to capture without light. Any error in HSE06's gap passes into these energies. This capture is at the level (0/−1), 2.57 eV above the valence-band top and 3.45 eV below the conduction-band bottom. That isn't among the levels above, since the state at a charge of 0 misses being stable by 0.24 eV where it comes nearest. In that state the hole traps itself. 29% of its orbital is on one S, with 23% on one Cl and 40% in all on two O nearby. The S's 2 bonds to O, of 1.49 Å, shorten by 0.05 Å, and its bond to Cl, of 2.10 Å, shortens by 0.12 Å. At one O, the angle between its two bonds closes from 144° to 136°.", "At a charge of 0 at least one starting structure didn't settle, or rearranged the whole cell, and is left out.", "The remaining notes are on the crystal's structure and ground state.", "The crystal's relaxation moved far from the starting structure.", "The crystal's strongest bonds, judged by their lengths, formed layers before its relaxation, and now form a three-dimensional network.", "The ground state's band edges weren't searched for again with spin–orbit coupling, so its gap with that may be too wide."], "on_the_method": {"known_error": "Twenty donors' levels were 0.15 eV from measured ones on average, but the seven deeper than 0.1 eV were 0.4 off and the worst 1.4; formation energies were 0.5 eV off for Schottky and Frenkel pairs, nearly all in halides, and a like calculation of neutral oxygen vacancies was 0.8 eV off."}}, "run_times": {"this_property": ["Our DFT code, r²SCAN single point, 2 runs (58 atoms): 14 s (16 k-points) and 39 s (60 k-points) on 16 vCPUs (AMD EPYC).", "Our DFT code, r²SCAN single point with band energies, 2 runs (58 atoms, 16 k-points): 20 s (bands at 14 k-points) and 51 s (bands at 63 k-points) on 16 vCPUs (AMD EPYC).", "Our DFT code, HSE06 single point with band energies (58 atoms, 8 k-points, bands at 1 k-point): 5.6 min on 32 vCPUs (AMD EPYC).", "Our DFT code, r²SCAN single point with band energies (58 atoms, 32 k-points, bands at 4 k-points): 27 s on 16 vCPUs (AMD EPYC).", "Our DFT code, r²SCAN DFPT Γ-point phonons, permittivity and Born charges with their ground state (58 atoms, 16 k-points, further k-points of its own for the field's response): 5.2 min on 16 vCPUs (AMD EPYC).", "pydefect, finite-size charge corrections, 19 runs: 2 to 8 s each on 4 vCPUs (AMD EPYC), summing to 90 s.", "Its runs, timed or not, include those on the perfect crystal, and any on an element, but not those behind its hull of competing phases."]}}